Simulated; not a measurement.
{"subject": "Diffusion of one Ta adatom on graphene", "series": ["Adatoms on graphene, in which the adatom changes", "Ta adatoms on free-standing monolayers, in which the monolayer changes"], "substrate": "The cell has C₅₀ and one adatom, in 12.27 × 12.27 Å at 60°, and is 15.5 Å high. The sheet is free-standing, with no atom held, and its unstrained r²SCAN+rVV10 lattice constant is 2.455 Å. The clean slab was relaxed in each semilocal method, also from one random shake, which found nothing lower by over 0.02 eV.", "method": {"r²SCAN+rVV10": "Plane-wave PAW in the DFT code, with a cutoff of 450 eV (the middle of a smooth one), 4 × 4 k-points centred on Γ, Gaussian smearing of 0.05 eV extrapolated to zero, and a dipole correction. Spin is collinear, with a free moment. Each site and saddle is converged to 0.03 eV/Å on DFT's own forces, and each saddle's DFT curvature along its path is negative or nearly zero, unless a doubt says otherwise. Forces had an SCF tolerance of 1e-6 eV an atom, which is looser than the default. Each energy had the default, and the program's search for lower electronic states.", "rev-vdW-DF2": "Converged in the same way at its own lattice constant (+0.4%), with a cutoff of 420 eV. Its points began at r²SCAN+rVV10's, and it had no search of its own for other sites or paths.", "PBEsol": "Converged in the same way at its own lattice constant (+0.2%), with a cutoff of 420 eV. Its points began at r²SCAN+rVV10's, and it had no search of its own for other sites or paths.", "search": "The learned potential PET-MAD-S v1.6.0 and then PET-OMat-S v1.0.0, corrected to this case's 16 r²SCAN+rVV10 points, proposed the structures. From 4 unlike places it found 1 site and traced 1 path between sites. Exchange with the surface's atoms isn't covered. Every energy here is DFT's, but which sites a saddle joins, and the stability of each point in other directions, rest on that corrected potential.", "left_out": "The energies have no zero-point or thermal part, and no spin–orbit coupling. The cell is neutral, and the surface has no defects but those named."}, "known_errors": ["Against 87 measured barriers on flat faces, mostly of metals, r²SCAN+rVV10's median error is 26% (0.08 eV), more often too high than too low, which misses our mark of 20%. Between cases that share an adatom or a substrate and differ by over 0.1 eV, it has the right order in 169 of 186 pairs, with a mean error of 47% of the mean difference. The measurements have errors too, and those of different laboratories sometimes differ severalfold. Only 9 of them aren't on metals (Ge(001), Si(001), TiO2(110), graphene), and there the median error is 31% (0.09 eV), or 26% in PBEsol.", "Against 26 measured adsorption energies of metal atoms, nearly all on metals, r²SCAN+rVV10's median error is 26% (0.53 eV; always guessing the measured median gives 15%), and it binds too strongly in 21. That misses our mark of 10%.", "A harder search from other starts, begun on another potential, was made for 10 random cases of this sort. It changed 1 of 8 barriers by over 0.03 eV (+0.03 eV), and 1 more had a value in only one of the searches. Rearranged structures are only met by chance, and it met one over 0.1 eV below the usual search's lowest in none of those cases. In one its lowest site was 0.4 eV (15%) higher.", "In 5 random cases on sheets, a wider cell changed barriers by a mean of 0.01 eV (2% of their mean size) and at most 0.02 eV, and adsorption energies by a mean of 0.03 eV (1% of their mean size) and at most 0.08 eV. In 1 case the larger cell gave no barrier."], "meanings": "An adsorption energy is from the clean slab and the free atom, and is negative where the atom binds. A barrier for hopping is the highest saddle on the lowest route that was found from the adatom's lowest site to a copy of it, less that site's energy. A structure counts as rearranged, and not as a site, if an atom of the slab has left its place, or if the adatom lies over 2 Å below where it would touch the slab from above (by covalent radii).", "energies_eV": {"barrier for hopping, in the easiest direction": {"r²SCAN+rVV10": 0.618}, "adsorption energy": {"r²SCAN+rVV10": -1.754}}, "agreement_between_methods": ["The barrier for hopping spans 0.137 eV among these 3 methods, or 20% of their mean size.", "The adsorption energy spans 0.532 eV among these 3 methods, or 28% of their mean size.", "They agree on the sign of each energy that more than one of them gives."], "rates_per_second": {"about": "At 25, 100, 250 and 400 °C, for crossing one copy of that saddle from the site that its barrier counts from, by transition-state theory with no tunnelling or recrossing. Every method takes r²SCAN+rVV10's prefactors, which treat the adatom alone, on a held slab, as a quantum harmonic oscillator. The prefactors haven't been checked against measurements, and an error of 0.1 eV in a barrier changes a rate 49-fold at 25 °C and 5.6-fold at 400 °C.", "hopping, in the easiest direction": {"prefactor": "3.3e12, 3.2e12, 3.2e12, 3.2e12 (from vibrations of 2.0, 2.0 and 3.7 THz at the site, and 1.2 and 3.6 THz across the saddle)", "r²SCAN+rVV10": "1.2e2, 1.5e4, 3.6e6, 7.6e7", "rev-vdW-DF2": "3.8e1, 5.9e3, 1.9e6, 4.6e7", "PBEsol": "5.6e-1, 2.1e2, 1.7e5, 7.2e6", "fastest_over_slowest": "2.1e2, 71, 21, 11"}}, "routes_in_r²SCAN+rVV10": {"barrier for hopping, in the easiest direction": "Routes of this height span the whole plane. On the corrected potential one of them has 1 move, of 2.5 Å, and advances by (-2.5, 0.0) Å."}, "sites_and_saddles_in_r²SCAN+rVV10": {"lowest site": {"place": "a hexagon's centre", "nearest_neighbours_A": "6 C at 2.39", "height_over_the_clean_slab's_outermost_atom_A": 1.88, "most_displaced_atom_of_the_slab": "C, by 0.04 Å", "adatom's_Bader_charge_e": 0.78, "adatom's_Hirshfeld_moment_muB": 3.18, "cell's_moment_muB": 4.13, "change_in_the_work_function_eV": -0.41, "atoms_around_the_adatom_A": "Ta 0.00 0.00 0.00; C 0.00 -1.43 -1.92; C -1.24 -0.71 -1.92; C 1.24 -0.71 -1.92; C -1.24 0.72 -1.92; C 1.24 0.72 -1.92; C 0.00 1.43 -1.92; C 0.00 -2.85 -1.89; C -2.47 -1.42 -1.89; C -2.47 1.43 -1.89; C 2.47 -1.42 -1.89; C 0.00 2.85 -1.89; C 2.47 1.43 -1.89; C -1.23 -3.55 -1.88; C -2.46 -2.84 -1.88; C 1.23 -3.55 -1.88; C -3.69 -0.71 -1.88; C 2.46 -2.84 -1.88; C -3.69 0.71 -1.88; C -2.46 2.84 -1.88; C 3.69 -0.71 -1.88"}, "saddle of the hop": {"energy_over_the_lowest_site_eV": 0.618, "place": "a bond's middle", "nearest_neighbours_A": "2 C at 2.27", "height_over_the_clean_slab's_outermost_atom_A": 2.1, "most_displaced_atom_of_the_slab": "C, by 0.06 Å", "adatom's_Bader_charge_e": 0.65, "adatom's_Hirshfeld_moment_muB": 3.58, "cell's_moment_muB": 4.25, "change_in_the_work_function_eV": -0.58, "adatom's_rough_share_of_the_motion_along_the_path": 0.92, "atoms_around_the_adatom_A": "Ta 0.00 0.00 0.00; C 0.00 -0.72 -2.16; C 0.00 0.72 -2.16; C -1.24 -1.43 -2.12; C 1.24 -1.43 -2.12; C -1.24 1.43 -2.12; C 1.24 1.43 -2.12; C -2.46 -0.71 -2.10; C 2.46 -0.71 -2.10; C -2.46 0.71 -2.11; C 2.46 0.71 -2.10; C 1.23 -2.84 -2.11; C -1.23 -2.84 -2.11; C -1.23 2.84 -2.11; C 1.23 2.84 -2.11; C 0.00 -3.55 -2.12; C 0.00 3.55 -2.12"}}, "clean_surface": {"work_function_eV": {"r²SCAN+rVV10": 4.27, "rev-vdW-DF2": 4.4, "PBEsol": 4.31}}, "free_atom": {"moment_muB": {"r²SCAN+rVV10": 3.0, "rev-vdW-DF2": 3.0, "PBEsol": 3.0}}, "run_times": ["r²SCAN+rVV10 scan of a sheet's lattice constant in the DFT code (2 atoms): 6 s on 8 vCPUs (AMD EPYC).", "r²SCAN+rVV10 relaxation of a clean slab (50 atoms): 67 s on 16 vCPUs (AMD EPYC).", "search for sites and paths on the learned potential PET-MAD-S v1.6.0 (51 atoms): 128 s on 8 vCPUs (AMD EPYC).", "r²SCAN+rVV10 single points that steer the search in the DFT code, 4 runs (51 atoms): 142 to 337 s each on 16 vCPUs (AMD EPYC 9R45, Intel Xeon).", "search for sites and paths on the learned potential PET-OMat-S v1.0.0, corrected to the DFT points so far, 3 runs (51 atoms): 50 to 151 s each on 8 vCPUs (AMD EPYC, Intel Xeon).", "r²SCAN+rVV10 points that settle a minimum, and its search for lower states, in the DFT code (51 atoms): 377 s on 16 vCPUs (AMD EPYC 9755).", "r²SCAN+rVV10 points that settle a saddle, and its search for lower states, in the DFT code (51 atoms): 386 s on 16 vCPUs (AMD EPYC).", "r²SCAN+rVV10 single point of a clean slab, with the search for lower states, in the DFT code (50 atoms): 53 s on 16 vCPUs (AMD EPYC).", "r²SCAN+rVV10 states of a free atom in the DFT code (1 atoms): 49 s on 8 vCPUs (AMD EPYC).", "r²SCAN+rVV10 single points for the adatom's vibrations in the DFT code, 2 runs (51 atoms): 246 to 261 s each on 16 vCPUs (Intel Xeon).", "rev-vdW-DF2 scan of a sheet's lattice constant in the DFT code (2 atoms): 8 s on 8 vCPUs (AMD EPYC).", "rev-vdW-DF2 relaxation of a clean slab, 2 runs (50 atoms): 6 to 47 s each on 16 vCPUs (AMD EPYC).", "rev-vdW-DF2 single point of a clean slab, with the search for lower states, in the DFT code (50 atoms): 43 s on 16 vCPUs (AMD EPYC).", "rev-vdW-DF2 states of a free atom in the DFT code (1 atoms): 31 s on 8 vCPUs (AMD EPYC).", "rev-vdW-DF2 points that settle a minimum, and its search for lower states, in the DFT code (51 atoms): 268 s on 16 vCPUs (Intel Xeon).", "rev-vdW-DF2 points that settle a saddle, and its search for lower states, in the DFT code (51 atoms): 390 s on 16 vCPUs (AMD EPYC 9755).", "PBEsol scan of a sheet's lattice constant in the DFT code (2 atoms): 5 s on 8 vCPUs (AMD EPYC).", "PBEsol relaxation of a clean slab, 2 runs (50 atoms): 5 to 38 s each on 16 vCPUs (AMD EPYC).", "PBEsol single point of a clean slab, with the search for lower states, in the DFT code (50 atoms): 46 s on 16 vCPUs (AMD EPYC).", "PBEsol states of a free atom in the DFT code (1 atoms): 16 s on 8 vCPUs (AMD EPYC).", "PBEsol points that settle a minimum, and its search for lower states, in the DFT code (51 atoms): 158 s on 16 vCPUs (Intel Xeon).", "PBEsol points that settle a saddle, and its search for lower states, in the DFT code (51 atoms): 680 s on 16 vCPUs (Intel Xeon 6975P-C)."]}